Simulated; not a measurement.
{"formula": "La10Sn3Bi3", "space_group": "P-62m", "property": "electric field gradients and quadrupole couplings", "method": {"name": "r²SCAN", "program": "dft", "known_error": "In our tests on 74 crystals, none a known magnet or with a U, 83 quadrupole couplings lay typically 10% from the measured ones, but small ones can be far off, and in four salts with nearly degenerate d orbitals Fe's Mössbauer splittings were mostly 1.6 to 3 times too large."}, "notes": ["The gradients are for atoms at rest. Vzz is the tensor's principal value of largest size. A coupling is the size of eQVzz/h, for the isotope's tabulated quadrupole moment Q (Stone, IAEA, INDC(NDS)-0833, 2021, and for Bi arXiv:2503.19488). A site's number counts its element's sites in the structure's order. The gradients are calculated with harder PAW data than usual, which can change the gradients at elements other than Bi by about a tenth.", "Spin–orbit coupling is left out, which can move the gradients at and beside Sn and Bi. In our tests it moved some heavy elements' by next to nothing, and Bi's in Bi₂Se₃ by over half.", "At La1, La2, La3 and Sn, a coarser mesh of k-points may change the gradient by up to a quarter, or by 0.04 × 10²¹ V/m² where it is small.", "The gradients are those of the magnetic state, whose order, uneven filling of the orbitals or slight distortion can give a site a gradient or an asymmetry that the structure's symmetry forbids. Where it makes a site's atoms differ, the largest is given. An NQR line leaves out the hyperfine field of that order, which would split it.", "The remaining notes are on the crystal's structure and ground state.", "r²SCAN can give a metal moments that are too large, or that the real one lacks, and can choose the wrong order."], "structure": {"cell": {"a": 9.697, "c": 6.837}, "sites": [["La", "3f", 0.2576, 0, 0], ["La", "3g", 0.7414, 0, 0.5], ["La", "4h", "1/3", "2/3", 0.2446], ["Sn", "3f", 0.616, 0, 0], ["Bi", "3g", 0.3836, 0, 0.5]], "relaxed_in": "r²SCAN", "starting_structure": "a calculated one from the Alexandria database"}, "values": {"sites": {"La1": {"Vzz_1e21_V_per_m2": -11.2, "asymmetry": 0.12, "isotope": "139La", "quadrupole_coupling_size_MHz": 55.6, "highest_NQR_line_MHz": 11.9}, "La2": {"Vzz_1e21_V_per_m2": -4.92, "asymmetry": 0.45, "isotope": "139La", "quadrupole_coupling_size_MHz": 24.5, "highest_NQR_line_MHz": 5.14}, "La3": {"Vzz_1e21_V_per_m2": 10.4, "asymmetry": 0.0, "isotope": "139La", "quadrupole_coupling_size_MHz": 51.9, "highest_NQR_line_MHz": 11.1}, "Sn": {"Vzz_1e21_V_per_m2": 7.88, "asymmetry": 0.7}, "Bi": {"Vzz_1e21_V_per_m2": 16.7, "asymmetry": 0.28, "Vzz_axis": "along c", "isotope": "209Bi", "quadrupole_coupling_size_MHz": 171, "highest_NQR_line_MHz": 28.3}}}, "ground_state": {"method": "r²SCAN", "program": "dft", "energy_above_hull_meV_per_atom": 3, "magnetic_order": "ferromagnetic"}, "notes_on_the_results": {"notes": ["By Löwdin's projections, Bi's p orbital along the axis of Vzz holds 1.23 electrons, and the two across it 1.25 each on average. These counts move charge from anions to cations, so they compare only between sites with like neighbours, and to about 0.03 electron. In our tests an imbalance of under 0.2 electron followed the gradient poorly."]}, "run_times": {"this_property": ["r²SCAN single point with electric field gradients (16 atoms, 490 k-points, spin-polarised, 800 eV cutoff): 36 min on 32 vCPUs (Intel Xeon).", "r²SCAN single point with electric field gradients (16 atoms, 200 k-points, spin-polarised, 800 eV cutoff): 29 min on 16 vCPUs (AMD EPYC).", "r²SCAN single point with electric field gradients, with its SCF unconverged, 2 runs (16 atoms, 200 k-points, spin-polarised, 800 eV cutoff): 12 to 26 min each on 16 vCPUs (AMD EPYC).", "r²SCAN single point (16 atoms, 200 k-points, spin-polarised): 7.8 min on 16 vCPUs (AMD EPYC).", "Together these used 39 vCPU-hours."]}}